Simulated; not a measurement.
{"formula": "La4AsS3", "space_group": "I4/mmm", "property": "optical response and colour of a metal", "method": {"name": "r²SCAN+rVV10", "program": "dft", "known_error": "In our tests on 21 metals, its reflectance near 633 nm missed the measured one by 4 percentage points in the median, but by 19 to 28 in copper, TiN and AuAl₂, and in an earlier test by 38 in VN."}, "notes": ["The spectrum is that of independent particles, without local fields or spin–orbit coupling. The free electrons' damping isn't calculated, but taken as 0.1 eV. The transitions between bands are smeared by 0.1 eV, and their lifetimes, which would smooth peaks and dips, are left out.", "A reflectance is a flat surface's at normal incidence, and the colour is that of its mirror reflection in daylight. They and ε are means over polarisations. The film is free-standing and has that mean ε, and the sunlight is AM1.5G. The sphere is far smaller than the wavelength, and a value for a range is a mean over photon energy. The dip is the lowest clear local minimum from 390 to 750 nm, and its place is only rough.", "r²SCAN+rVV10 misplaces the f levels of La, so the transitions from or to them are unreliable.", "The lowest plasmon is taken as the first energy at which ε₁ rises through zero with an ε₂ under 2, or under 5 if that zero is sharp. The strongest peak of energy loss can lie far higher."], "values": {"unscreened_plasma_energy_of_free_electrons_eV": 4.95, "least_unscreened_plasma_energy_over_polarisations_eV": 4.81, "polarisation_of_plasmon_and_onset": "none, as they are those of the mean ε", "lowest_plasmon_eV": 1.88, "interband_onset_eV": null, "width_of_clear_window_above_plasmon_eV": 0.0, "reflectance_percent": {"450 nm": 21, "550 nm": 14, "633 nm": 11, "650 nm": 15}, "permittivity_at_633_nm": {"ε1": 0.78, "ε2": 1.7}, "dip_in_reflectance": {"wavelength_nm": 610, "reflectance_percent": 9}, "interband_ε2": {"0.5 eV": 5.9, "0.75 eV": 1.7, "1 eV": 1.2, "1.25 eV": 1.0, "1.5 eV": 0.92, "2 eV": 1.4, "3 eV": 3.6, "5 eV": 5.0}, "colour_CIELAB": {"L*": 44, "a*": -5, "b*": -14, "C*": 14}, "sunlight_absorbed_by_an_opaque_piece_percent": 48, "daylight_through_a_10_nm_film_percent": 76, "width_of_hyperbolic_range_eV": 0.0, "absorption_of_a_small_sphere_in_water_um2_per_um3": {"400 to 700 nm": 17, "700 to 1350 nm": 30}, "mean_interband_ε2_from_800_to_2500_nm": 1.6}, "structure": {"cell": {"a": 5.951, "c": 11.882}, "sites": [["La", "4c", 0, 0.5, 0], ["La", "4e", 0, 0, 0.2518], ["As", "2a", 0, 0, 0], ["S", "2b", 0, 0, 0.5], ["S", "4d", 0, 0.5, 0.25]], "relaxed_in": "r²SCAN+rVV10", "starting_structure": "a calculated one from the Alexandria database"}, "ground_state": {"method": "r²SCAN+rVV10", "program": "dft", "energy_above_hull_meV_per_atom": 3, "magnetic_order": "none"}, "notes_on_the_results": {"notes": ["The free electrons' plasma energy is 4.95 eV (5.0 across c and 4.8 along c). With the transitions between bands, the lowest plasmon lies at 1.88 eV, where the mean ε₁ rises through zero and ε₂, with the free electrons' part, is 1.7. By axis, the lowest plasmons are: 1.87 eV across c and 1.90 eV along c.", "Up to 8 eV, the mean ε₂ of the transitions between bands has local peaks of 4.2 at 2.7 eV and 8.7 at 6.5 eV. It is already over 1 at 0.3 eV, the lowest energy that is looked at, so no onset is given. But it falls under 1 higher up. Counting only energies below 5 eV, it stays there longest from 1.29 eV, and that stretch ends at 1.62 eV. It is over 1 at the plasmon, so no clear window, in which it would stay under 1, opens there.", "Between 0.5 and 5 eV, a small sphere of it in water absorbs with its most prominent peak at 1.58 eV, where its cross-section for each volume is 106 μm² per μm³ and ε is −3.4 + 1.6i for the polarisation that absorbs most. The sphere's plasmon needs ε₁ near −3.5 and a small ε₂.", "From 7.47 eV to 7.54 eV, ε₁ is negative for one polarisation and positive for another. But to count as hyperbolic it has to be larger in size than ε₂ in both, and no such range is 0.05 eV wide. Within that stretch it comes nearest at 7.52 eV, where ε is −0.10 + 5.2i across c and 0.10 + 5.8i along c."]}, "run_times": {"this_property": ["r²SCAN+rVV10 single point with independent-particle optics (8 atoms, 288 k-points, 107 empty bands): 46 min on 4 vCPUs (AMD EPYC)."]}}